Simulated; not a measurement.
{"material": "Sr₀.₅Pb₀.₅ZrO₃/LaSc₀.₂₅Lu₀.₇₅O₃ on LaSc₀.₂₅Lu₀.₇₅O₃(001)", "family": "junctions of perovskite oxides", "design": {"substrate": "LaSc0.25Lu0.75O3", "face": "001", "first": "Sr0.5Pb0.5ZrO3", "second": "LaSc0.25Lu0.75O3"}, "junction": "Sr₀.₅Pb₀.₅ZrO₃/LaSc₀.₂₅Lu₀.₇₅O₃ on LaSc₀.₂₅Lu₀.₇₅O₃(001)", "structure": "perovskite", "substrate": "LaSc₀.₂₅Lu₀.₇₅O₃", "face": "(001)", "method": {"program": "dft", "version": "0.2.0 for most permittivities and relaxations of superlattices", "settings": "PAW at 520 eV. Each layer is relaxed in r²SCAN as a strained bulk crystal. Its band edges are those of a dielectric-dependent hybrid, which is PBE0 with its share of exact exchange set once to the inverse of the layer's electronic permittivity in r²SCAN. r²SCAN adds the shifts from a finer k-mesh and from spin–orbit coupling. The potentials at the atoms of an r²SCAN superlattice line up the two layers, whose middles are held while the interfaces relax, and the barriers are the mean of its two interfaces'."}, "check_against_measurements": {"summary": "The barrier for holes was compared with five measured junctions (Schafranek et al., 2011; Treske et al., 2015; Baniecki et al., 2017; Kim et al., 2019; Hoffmann et al., 2026), which are too few for a verdict. Two of the five are photoemission values that their authors think 0.3 and 0.4 eV too small, and two more junctions were left out since laboratories disagree. Its mean error was 0.58 eV in a value, more than the measured values' mean size of 0.34 eV, and 0.43 eV in a change between two junctions, which beats predicting no change (0.73 eV) only through one of the five. Two barriers calculated as 1.1 eV were measured as 0.16 and 0.30 eV, and one calculated as −0.54 eV as 0.15 eV. HSE06, which hadn't been chosen beforehand, did better on the same five, with 0.37 eV in a value and 0.16 eV in a change. The barrier for electrons did worse than predicting no change, with a mean error of 1.2 eV on six junctions, whose values were derived from valence offsets and gaps, or from tunnelling fits that their authors call underestimates (Kim et al., 2017 and 2019; Cho et al., 2021). Alloys and the gaps are unchecked.", "properties": {"barrier for holes": {"bar": "missed, with too few cases, an error in a change of 0.43 eV, against a bar of 0.35 and 0.73 for predicting no change, and an error in a value of 0.58 eV, against a bar of 0.17", "least_change_taken_as_resolved": "0.75 eV"}}, "failed": {"barrier for electrons": "an error in a change of 0.83 eV, against a bar of 0.13 and 0.27 for predicting no change"}}, "warnings": "An alloy is one small ordered cell, the interfaces are undoped, and the atoms don't vibrate. Whether a layer could be grown, or would relax its strain, separate or take another structure, is untested. Each bulk layer keeps a centre of inversion, so a ferroelectric is calculated unpolarised. The superlattice's free planes can polarise. In five junctions with a titanate, barring their moves in the plane changed the r²SCAN line-up by up to 0.05 eV. Relaxed in the DFT code's r²SCAN, eleven alloys' lattice constants lay from 0.1% below to 0.8% above the interpolated ones, so an alloy's strains can be out by that much. Two B cations in equal amounts are in rock-salt order, whose gap may be far from a random alloy's. The layers share an AO plane at one interface and a BO₂ plane at the other, and the barriers are the mean of the two. Those planes leave no charge even where the cations' valences differ, so any electron gas is left out.", "definitions": "The barrier for electrons is the second layer's conduction edge less the first's, and that for holes is the first's valence edge less the second's. Of the four methods, the last is the result, and the only one that the check against measurements speaks of. The substrate only sets the lattice in the plane. Strain is positive under tension, against a lattice that in an alloy is interpolated linearly between calculated ones.", "barriers_from_the_first_layer_into_the_second_eV": {"r²SCAN": {"electrons": 0.867, "holes": -0.033}, "HSE06": {"electrons": 1.263, "holes": 0.506}, "dielectric-dependent hybrid": {"electrons": 1.332, "holes": 0.6}, "that hybrid with spin–orbit coupling": {"electrons": 1.518, "holes": 0.406}}, "calculated_alignment": "straddling (type I)", "layers": [{"material": "Sr₀.₅Pb₀.₅ZrO₃", "is_an_ordered_model_of_an_alloy": true, "strains_along_the_cell_vectors_in_the_plane_percent": [0.69, 0.69], "principal_strains_in_the_plane_percent": [0.69, 0.69], "strain_along_the_growth_percent": -0.58, "mean_bonds_A": {"Zr–O": 2.109}, "mean_B_O_B_angles_degrees": {"in the plane": 157.6, "across the plane": 155.7}, "electronic_permittivity_r2scan": 5.02, "share_of_exact_exchange": 0.199, "orbitals_of_the_edges_r2scan": {"valence": {"O 2p": 0.774, "Pb 6s": 0.216, "Pb 6p": 0.005}, "conduction": {"O 2s": 0.008, "O 2p": 0.018, "Zr 4d": 0.907, "Pb 6p": 0.064}}, "gap_eV": {"r²SCAN": 3.491, "HSE06": 4.238, "dielectric-dependent hybrid": 4.557, "that hybrid with spin–orbit coupling": 4.373}, "structure_before_relaxing_A": {"symbols": ["O", "O", "O", "O", "O", "O", "O", "O", "O", "O", "O", "O", "Zr", "Zr", "Zr", "Zr", "Sr", "Pb", "Sr", "Pb"], "cell": [[5.869, 0.0, 0.0], [0.0, 5.869, 0.0], [0.0, 0.0, 8.209246]], "positions": [[1.320525, 1.613975, -0.205242], [4.255025, 1.320525, 0.205242], [1.613975, 4.548475, -0.205242], [4.548475, 4.255025, 0.205242], [0.293434, 0.0, 2.052311], [2.641066, 2.9345, 2.052311], [1.320525, 1.613975, 4.309865], [4.255025, 1.320525, 3.899381], [1.613975, 4.548475, 4.309865], [4.548475, 4.255025, 3.899381], [-0.293434, 0.0, 6.156934], [3.227934, 2.9345, 6.156934], [0.0, 0.0, 0.0], [2.9345, 2.9345, 0.0], [0.0, 0.0, 4.104623], [2.9345, 2.9345, 4.104623], [2.9345, 0.0, 2.052311], [0.0, 2.9345, 2.052311], [2.9345, 0.0, 6.156934], [0.0, 2.9345, 6.156934]]}, "structure_after_relaxing_A": {"symbols": ["O", "O", "O", "O", "O", "O", "O", "O", "O", "O", "O", "O", "Zr", "Zr", "Zr", "Zr", "Sr", "Pb", "Sr", "Pb"], "cell": [[5.869, 0.0, 0.0], [0.0, 5.869, 0.0], [0.0, 0.0, 8.195394]], "positions": [[1.318881, 1.617525, 7.835315], [4.207864, 1.275967, 0.297995], [1.661136, 4.593033, 7.897399], [4.550119, 4.251475, 0.360078], [0.442823, 0.064377, 2.048848], [2.50641, 3.009258, 2.048848], [1.318881, 1.617525, 4.457775], [4.207864, 1.275967, 3.799702], [1.661136, 4.593033, 4.395692], [4.550119, 4.251475, 3.737619], [5.426177, -0.064377, 6.146545], [3.36259, 2.859742, 6.146545], [0.0, -0.0, -0.0], [2.9345, 2.9345, -0.0], [0.0, -0.0, 4.097697], [2.9345, 2.9345, 4.097697], [2.963132, -0.14671, 2.048848], [-0.079318, 2.86312, 2.048848], [2.905868, 0.14671, 6.146545], [0.079318, 3.00588, 6.146545]]}}, {"material": "LaSc₀.₂₅Lu₀.₇₅O₃", "is_an_ordered_model_of_an_alloy": true, "strains_along_the_cell_vectors_in_the_plane_percent": [0.0, 0.0], "principal_strains_in_the_plane_percent": [0.0, 0.0], "strain_along_the_growth_percent": 0.1, "mean_bonds_A": {"Sc–O": 2.132, "Lu–O": 2.203}, "warning": "The spin–orbit shift of a valence edge with Lu 4f in it is r²SCAN's, and is too large. In LaLuO₃ the DFT code gives 0.21 eV in r²SCAN, and 0.04 eV in the hybrid itself.", "mean_B_O_B_angles_degrees": {"in the plane": 144.6, "across the plane": 141.7}, "electronic_permittivity_r2scan": 4.43, "share_of_exact_exchange": 0.225, "orbitals_of_the_edges_r2scan": {"valence": {"O 2p": 0.685, "Lu 5p": 0.007, "Lu 4f": 0.284, "La 5d": 0.015, "La 4f": 0.006}, "conduction": {"O 2p": 0.022, "Sc 3d": 0.286, "Lu 5d": 0.192, "La 5d": 0.104, "La 4f": 0.394}}, "gap_eV": {"r²SCAN": 4.325, "HSE06": 6.008, "dielectric-dependent hybrid": 6.49, "that hybrid with spin–orbit coupling": 6.296}, "structure_before_relaxing_A": {"symbols": ["O", "O", "O", "O", "O", "O", "O", "O", "O", "O", "O", "O", "Sc", "Lu", "Lu", "Lu", "La", "La", "La", "La"], "cell": [[5.869, 0.0, 0.0], [0.0, 5.869, 0.0], [0.0, 0.0, 8.301]], "positions": [[1.320525, 1.613975, -0.2075], [4.255025, 1.320525, 0.2075], [1.613975, 4.548475, -0.2075], [4.548475, 4.255025, 0.2075], [0.293485, 0.0, 2.07525], [2.641015, 2.9345, 2.07525], [1.320525, 1.613975, 4.358], [4.255025, 1.320525, 3.943], [1.613975, 4.548475, 4.358], [4.548475, 4.255025, 3.943], [-0.293485, 0.0, 6.22575], [3.227985, 2.9345, 6.22575], [0.0, 0.0, 0.0], [2.9345, 2.9345, 0.0], [0.0, 0.0, 4.1505], [2.9345, 2.9345, 4.1505], [2.9345, 0.0, 2.07525], [0.0, 2.9345, 2.07525], [2.9345, 0.0, 6.22575], [0.0, 2.9345, 6.22575]]}, "structure_after_relaxing_A": {"symbols": ["O", "O", "O", "O", "O", "O", "O", "O", "O", "O", "O", "O", "Sc", "Lu", "Lu", "Lu", "La", "La", "La", "La"], "cell": [[5.869, 0.0, 0.0], [0.0, 5.869, 0.0], [0.016425, -0.0278, 8.309217]], "positions": [[1.170336, 1.696155, 7.829001], [4.163558, 1.156516, 0.486239], [1.721867, 4.684685, 7.822978], [4.715089, 4.145046, 0.480216], [0.66996, 0.247978, 2.026892], [2.25747, 3.193745, 2.072764], [1.155357, 1.77517, 4.682999], [4.088941, 1.128522, 3.616834], [1.796484, 4.712679, 4.692384], [4.730068, 4.066031, 3.626218], [5.215465, -0.275778, 6.282325], [3.627955, 2.647456, 6.236453], [0.0, -0.0, 0.0], [2.9345, 2.9345, -0.0], [0.008213, -0.0139, 4.154609], [2.942713, 2.9206, 4.154609], [3.010972, -0.256927, 2.042624], [-0.062788, 2.661341, 2.03832], [2.874453, 0.229128, 6.266593], [0.079213, 3.17986, 6.270898]]}}], "superlattice": {"thicknesses_A": {"LaSc₀.₂₅Lu₀.₇₅O₃": 22.9, "Sr₀.₅Pb₀.₅ZrO₃": 26.6}, "atoms_held": [1, 3, 6, 8, 11, 14, 17, 20, 23, 26, 29, 31, 34, 36, 39, 42, 45, 48, 51, 53, 56, 59, 63, 66, 70, 73, 76, 79, 82, 85, 89, 92, 95, 98, 102, 105, 108, 111, 115, 118], "structure_before_relaxing_A": {"symbols": ["O", "O", "O", "O", "O", "O", "O", "O", "O", "O", "O", "O", "O", "O", "O", "O", "O", "O", "O", "O", "O", "O", "O", "O", "O", "O", "O", "O", "O", "O", "O", "O", "O", "Sc", "Sc", "Sc", "Lu", "Lu", "Lu", "Lu", "Lu", "Lu", "Lu", "Lu", "La", "La", "La", "La", "La", "La", "La", "La", "La", "La", "La", "O", "O", "O", "O", "O", "O", "O", "O", "O", "O", "O", "O", "O", "O", "O", "O", "O", "O", "O", "O", "O", "O", "O", "O", "O", "O", "O", "O", "O", "O", "O", "O", "O", "O", "O", "O", "O", "O", "O", "Zr", "Zr", "Zr", "Zr", "Zr", "Zr", "Zr", "Zr", "Zr", "Zr", "Zr", "Zr", "Zr", "Sr", "Sr", "Sr", "Pb", "Pb", "Pb", "Sr", "Sr", "Sr", "Sr", "Pb", "Pb", "Pb"], "cell": [[5.869, 0.0, 0.0], [0.0, 5.869, 0.0], [0.045169, -0.07645, 49.485377]], "positions": [[1.19908, 1.647505, 49.005161], [1.170336, 1.696155, 7.829001], [1.186761, 1.668355, 16.138218], [4.179983, 1.128716, 8.795456], [4.196408, 1.100916, 17.104673], [1.750611, 4.636035, 48.999138], [1.721867, 4.684685, 7.822978], [1.738292, 4.656885, 16.132195], [4.731514, 4.117246, 8.789433], [4.747939, 4.089446, 17.09865], [0.66996, 0.247978, 2.026892], [0.686385, 0.220178, 10.336109], [0.70281, 0.192378, 18.645326], [2.25747, 3.193745, 2.072764], [2.273895, 3.165945, 10.381981], [2.29032, 3.138145, 18.691198], [1.155357, 1.77517, 4.682999], [1.171782, 1.74737, 12.992216], [1.188207, 1.71957, 21.301433], [4.088941, 1.128522, 3.616834], [4.105366, 1.100722, 11.926051], [4.121791, 1.072922, 20.235268], [1.796484, 4.712679, 4.692384], [1.812909, 4.684879, 13.001601], [1.829334, 4.657079, 21.310818], [4.730068, 4.066031, 3.626218], [4.746493, 4.038231, 11.935435], [4.762918, 4.010431, 20.244652], [5.215465, 5.593222, 6.282325], [5.23189, 5.565422, 14.591542], [3.627955, 2.647456, 6.236453], [3.64438, 2.619656, 14.54567], [3.660805, 2.591856, 22.854887], [-0.0, -0.0, -0.0], [0.016425, 5.8412, 8.309217], [0.03285, 5.8134, 16.618434], [2.950925, 2.9067, 8.309217], [2.96735, 2.8789, 16.618434], [0.008213, 5.8551, 4.154609], [0.024638, 5.8273, 12.463826], [0.041063, 5.7995, 20.773043], [2.942713, 2.9206, 4.154609], [2.959138, 2.8928, 12.463826], [2.975563, 2.865, 20.773043], [3.010972, 5.612073, 2.042624], [3.027397, 5.584273, 10.351841], [3.043822, 5.556473, 18.661058], [5.806212, 2.661341, 2.03832], [5.822637, 2.633541, 10.347537], [5.839062, 2.605741, 18.656754], [2.874453, 0.229128, 6.266593], [2.890878, 0.201328, 14.57581], [0.079213, 3.17986, 6.270898], [0.095638, 3.15206, 14.580115], [0.112063, 3.12426, 22.889332], [1.36405, 1.541075, 24.539116], [1.36405, 1.541075, 32.73451], [1.36405, 1.541075, 40.929905], [4.253033, 1.199517, 25.19719], [4.253033, 1.199517, 33.392585], [4.253033, 1.199517, 41.587979], [4.207864, 1.275967, 0.297995], [1.706305, 4.516583, 24.6012], [1.706305, 4.516583, 32.796594], [1.706305, 4.516583, 40.991989], [4.595288, 4.175025, 25.259274], [4.595288, 4.175025, 33.454668], [4.595288, 4.175025, 41.650062], [4.550119, 4.251475, 0.360078], [0.487992, -0.012073, 26.948044], [0.487992, -0.012073, 35.143438], [0.487992, -0.012073, 43.338832], [2.551579, 2.932808, 26.948044], [2.551579, 2.932808, 35.143438], [2.551579, 2.932808, 43.338832], [1.36405, 1.541075, 29.356971], [1.36405, 1.541075, 37.552364], [1.36405, 1.541075, 45.747758], [4.253033, 1.199517, 28.698898], [4.253033, 1.199517, 36.894292], [4.253033, 1.199517, 45.089686], [1.706305, 4.516583, 29.294888], [1.706305, 4.516583, 37.490282], [1.706305, 4.516583, 45.685676], [4.595288, 4.175025, 28.636814], [4.595288, 4.175025, 36.832208], [4.595288, 4.175025, 45.027603], [5.471346, 5.728173, 22.850347], [5.471346, 5.728173, 31.045741], [5.471346, 5.728173, 39.241134], [5.471346, 5.728173, 47.436528], [3.407759, 2.783292, 31.045741], [3.407759, 2.783292, 39.241134], [3.407759, 2.783292, 47.436528], [0.045169, 5.79255, 24.899196], [0.045169, 5.79255, 33.094589], [0.045169, 5.79255, 41.289984], [2.979669, 2.85805, 24.899196], [2.979669, 2.85805, 33.094589], [2.979669, 2.85805, 41.289984], [2.9345, 2.9345, 0.0], [0.045169, 5.79255, 28.996892], [0.045169, 5.79255, 37.192286], [0.045169, 5.79255, 45.38768], [2.979669, 2.85805, 28.996892], [2.979669, 2.85805, 37.192286], [2.979669, 2.85805, 45.38768], [3.008301, 5.64584, 26.948044], [3.008301, 5.64584, 35.143438], [3.008301, 5.64584, 43.338832], [5.834851, 2.78667, 26.948044], [5.834851, 2.78667, 35.143438], [5.834851, 2.78667, 43.338832], [2.951037, 0.07026, 22.850347], [2.951037, 0.07026, 31.045741], [2.951037, 0.07026, 39.241134], [2.951037, 0.07026, 47.436528], [0.124487, 2.92943, 31.045741], [0.124487, 2.92943, 39.241134], [0.124487, 2.92943, 47.436528]]}, "structure_after_relaxing_A": {"symbols": ["O", "O", "O", "O", "O", "O", "O", "O", "O", "O", "O", "O", "O", "O", "O", "O", "O", "O", "O", "O", "O", "O", "O", "O", "O", "O", "O", "O", "O", "O", "O", "O", "O", "Sc", "Sc", "Sc", "Lu", "Lu", "Lu", "Lu", "Lu", "Lu", "Lu", "Lu", "La", "La", "La", "La", "La", "La", "La", "La", "La", "La", "La", "O", "O", "O", "O", "O", "O", "O", "O", "O", "O", "O", "O", "O", "O", "O", "O", "O", "O", "O", "O", "O", "O", "O", "O", "O", "O", "O", "O", "O", "O", "O", "O", "O", "O", "O", "O", "O", "O", "O", "Zr", "Zr", "Zr", "Zr", "Zr", "Zr", "Zr", "Zr", "Zr", "Zr", "Zr", "Zr", "Zr", "Sr", "Sr", "Sr", "Pb", "Pb", "Pb", "Sr", "Sr", "Sr", "Sr", "Pb", "Pb", "Pb"], "cell": [[5.869, 0.0, 0.0], [0.0, 5.869, 0.0], [0.045169, -0.07645, 49.485377]], "positions": [[1.298668, 1.660281, 49.259947], [1.170336, 1.696155, 7.829001], [1.187707, 1.668212, 16.129563], [4.179983, 1.128716, 8.795456], [4.192285, 1.101169, 17.101382], [1.858979, 4.653888, 49.249029], [1.721867, 4.684685, 7.822978], [1.735055, 4.657259, 16.127652], [4.731514, 4.117246, 8.789433], [4.744058, 4.094864, 17.111825], [0.625626, 0.222565, 2.043613], [0.686385, 0.220178, 10.336109], [0.695623, 0.197229, 18.631566], [2.321283, 3.151317, 2.04063], [2.273895, 3.165945, 10.381981], [2.292252, 3.135484, 18.681198], [1.156258, 1.785137, 4.661402], [1.171782, 1.74737, 12.992216], [1.112021, 1.764399, 21.222557], [4.095731, 1.138422, 3.604924], [4.105366, 1.100722, 11.926051], [4.09652, 1.069965, 20.234415], [1.809421, 4.724174, 4.669704], [1.812909, 4.684879, 13.001601], [1.730397, 4.583111, 21.269292], [4.753062, 4.052064, 3.634824], [4.746493, 4.038231, 11.935435], [4.740957, 4.006184, 20.296327], [5.213486, 5.592413, 6.283627], [5.23189, 5.565422, 14.591542], [3.627719, 2.645547, 6.232506], [3.64438, 2.619656, 14.54567], [3.584934, 2.709093, 22.899495], [0.066685, -0.066015, 0.019194], [0.016425, 5.8412, 8.309217], [0.028382, 5.819433, 16.614261], [2.950925, 2.9067, 8.309217], [2.966524, 2.878989, 16.617078], [-0.002272, 5.853844, 4.159876], [0.024638, 5.8273, 12.463826], [0.045565, 5.810055, 20.737113], [2.957686, 2.931774, 4.152183], [2.959138, 2.8928, 12.463826], [2.94161, 2.855599, 20.766073], [2.989514, 5.661983, 2.004957], [3.027397, 5.584273, 10.351841], [3.03648, 5.55704, 18.658612], [5.808752, 2.653742, 2.026512], [5.822637, 2.633541, 10.347537], [5.835821, 2.61836, 18.677016], [2.8712, 0.230594, 6.264239], [2.890878, 0.201328, 14.57581], [0.080331, 3.176521, 6.263823], [0.095638, 3.15206, 14.580115], [0.108203, 3.161282, 22.780075], [1.294683, 1.586291, 24.469916], [1.36405, 1.541075, 32.73451], [1.355568, 1.558533, 40.933766], [4.171962, 1.134884, 25.222275], [4.253033, 1.199517, 33.392585], [4.276843, 1.23709, 41.602529], [4.210178, 1.324542, 0.47925], [1.634464, 4.456126, 24.511438], [1.706305, 4.516583, 32.796594], [1.699242, 4.530987, 41.001998], [4.608535, 4.134241, 25.215949], [4.595288, 4.175025, 33.454668], [4.554865, 4.225349, 41.634768], [4.592969, 4.229979, 0.494142], [0.467092, -0.254142, 26.940961], [0.487992, -0.012073, 35.143438], [0.479088, 0.107837, 43.348268], [2.589215, 2.978485, 26.943605], [2.551579, 2.932808, 35.143438], [2.552548, 2.909471, 43.341348], [1.400929, 1.48567, 29.325775], [1.36405, 1.541075, 37.552364], [1.388516, 1.547781, 45.707526], [4.232423, 1.167674, 28.741923], [4.253033, 1.199517, 36.894292], [4.319375, 1.282906, 45.064321], [1.657475, 4.458888, 29.326968], [1.706305, 4.516583, 37.490282], [1.736595, 4.560904, 45.647438], [4.573896, 4.182043, 28.663356], [4.595288, 4.175025, 36.832208], [4.53529, 4.262481, 45.09498], [5.376602, 5.587596, 22.908867], [5.473297, 5.649724, 31.044133], [5.471346, 5.728173, 39.241134], [5.517061, 6.016702, 47.457937], [3.411741, 2.800026, 31.048046], [3.407759, 2.783292, 39.241134], [3.34669, 2.72141, 47.460244], [-0.002267, 5.883981, 24.878297], [0.045169, 5.79255, 33.094589], [0.040348, 5.767348, 41.286482], [2.984206, 2.863499, 24.879517], [2.979669, 2.85805, 33.094589], [2.986738, 2.872359, 41.29666], [2.915814, 2.963752, -0.001343], [0.035477, 5.846478, 29.007613], [0.045169, 5.79255, 37.192286], [0.059015, 5.724295, 45.411126], [2.982107, 2.85253, 29.001939], [2.979669, 2.85805, 37.192286], [2.982562, 2.872391, 45.379766], [3.002491, 5.64622, 26.987234], [3.008301, 5.64584, 35.143438], [3.01486, 5.673507, 43.35455], [5.88323, 3.090408, 26.951003], [5.834851, 2.78667, 35.143438], [5.864261, 2.591178, 43.355636], [2.913314, 0.129036, 22.83712], [2.948107, 0.064721, 31.044847], [2.951037, 0.07026, 39.241134], [2.976239, 0.064433, 47.415103], [0.121293, 3.035411, 31.04366], [0.124487, 2.92943, 39.241134], [0.07438, 2.574218, 47.448207]]}}, "run_times": ["r²SCAN relaxation of a strained layer in the DFT code, 4 runs (20 atoms): 57 to 173 s each on 16 vCPUs (Intel Xeon).", "r²SCAN bands and permittivity of a strained layer in the DFT code, 2 runs (20 atoms): 163 to 314 s each on 16 vCPUs (Intel Xeon).", "r²SCAN, HSE06, dielectric-dependent hybrid and spin–orbit levels of a strained layer in the DFT code, 2 runs (20 atoms): 253 to 479 s each on 16 vCPUs (Intel Xeon).", "r²SCAN relaxation of the superlattice (120 atoms): 452 s on 16 vCPUs (Intel Xeon)."]}